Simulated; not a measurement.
{"formula": "Ni3Ir2B2", "space_group": "C2/m", "property": "Mössbauer parameters", "of": {"nucleus": "193Ir"}, "method": {"name": "r²SCAN", "program": "dft", "known_error": "These runs use's own PAW data, which differ from the ground state's."}, "notes": ["Spin–orbit coupling is left out, which can move the gradients at and beside Ir. In our tests it moved some heavy elements' by next to nothing, and Bi's in Bi₂Se₃ by over half."], "values": {"sites": {"Ir": {"isomer_shift_mm_per_s": -0.57, "quadrupole_splitting_mm_per_s": 1.31, "Vzz_1e21_V_per_m2": 8.02, "asymmetry": 0.6, "Vzz_axis": "at 77° to its shortest bond (to B)"}}}, "structure": {"cell": {"a": 8.213, "b": 2.807, "c": 6.725, "beta": 113.44}, "sites": [["Ni", "2a", 0, 0, 0], ["Ni", "4i", 0.1178, 0, 0.4327], ["Ir", "4i", 0.3359, 0, 0.1975], ["B", "4i", 0.3457, 0, 0.7575]], "relaxed_in": "r²SCAN", "starting_structure": "a calculated one from the Alexandria database"}, "ground_state": {"method": "r²SCAN", "program": "dft", "energy_above_hull_meV_per_atom": 59, "magnetic_order": "none"}, "notes_on_the_results": {"notes": ["The parameters are for atoms at rest. Velocities are for the γ ray of 73 keV. The splitting has the sign of eQVzz, for the ground level's tabulated quadrupole moment Q of +751 mb (Stone, IAEA, INDC(NDS)-0833, 2021).", "By Löwdin's projections in the DFT code, Ir's d orbitals hold 7.93 electrons, and dxy + dx²−y² − (dxz + dyz)/2 − dz² is −0.17, with z along the axis of Vzz. These counts move charge from anions to cations, so they compare only between sites with like neighbours, and to about 0.03 electron. A positive imbalance makes Vzz more positive, but uneven p orbitals, which aren't counted, often outweigh it.", "The isomer shift is against Ir metal, from the density at the nucleus by a straight line that is fitted to the measured shifts of 7 sites. So few sites make the known error itself unsure, and five of them are complex ions, which we calculated in salts of our own choice."]}, "run_times": {"this_property": ["r²SCAN single point with electric field gradients (7 atoms, 5,880 k-points): 37 s on 16 vCPUs (Intel Xeon).", "r²SCAN single point with electric field gradients on a coarser k-mesh as a check (7 atoms, 2,904 k-points): 42 s on 4 vCPUs (Intel Xeon).", "r²SCAN single point (7 atoms, 1,458 k-points): 16 s on 16 vCPUs (AMD EPYC).", "Together these used 17 vCPU-minutes."]}}